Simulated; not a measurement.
{"formula": "La2HfO5", "space_group": "Pnma", "property": "surface energy and band edges", "of": {"face": "(1 0 1)", "termination": "O, with half a plane of O at 1.17 Å, Hf at 1.70 Å, La at 2.11 Å, O at 2.20 Å and O at 2.60 Å beneath it as cut"}, "method": {"name": "r²SCAN on a slab", "program": "dft"}, "notes": ["The cut isn't flat, but goes round some atoms.", "The cut breaks 12.4 La–O (2.48 to 2.51 Å) bonds per nm², for the two new faces together.", "The slab is bare and stoichiometric. A learned potential (PET-OMat) chose its cut and starting positions, from which r²SCAN relaxed it, with its middle held.", "The values leave out spin–orbit coupling.", "The remaining notes are on the crystal's structure and ground state.", "The gap in r²SCAN is typically 20 to 30% too narrow, by our tests."], "caution": "Some of these results are doubtful; see the notes after them.", "values": {"surface_energy_J_per_m2": null, "ionisation_energy_eV": null, "electron_affinity_eV": null}, "structure": {"cell": {"a": 11.179, "b": 3.945, "c": 11.897}, "sites": [["La", "4c", 0.1101, 0.25, 0.2212], ["La", "4c", 0.1324, 0.25, 0.5629], ["Hf", "4c", 0.179, 0.25, 0.8821], ["O", "4c", 0.0118, 0.25, 0.8403], ["O", "4c", 0.2304, 0.25, 0.046], ["O", "4c", 0.2642, 0.25, 0.3857], ["O", "4c", 0.2632, 0.25, 0.7327], ["O", "4c", 0.4966, 0.25, 0.1023]], "relaxed_in": "r²SCAN", "starting_structure": "a calculated one from the Materials Project", "slab": {"atoms": 96, "thickness_A": 24.4, "surface_cell": {"a": 3.94, "b": 16.33, "gamma": 90.0}}}, "ground_state": {"method": "r²SCAN", "program": "dft", "energy_above_hull_meV_per_atom": 30, "magnetic_order": "none"}, "notes_on_the_results": {"notes": ["More than 3.5 Å below the face, neighbouring atoms move 0.6 Å against each other as the slab relaxes, so it may no longer be a piece of this crystal. So its figures are unreliable, and none is given as a value."], "on_the_method": {"known_error": "None applies, since it gives no value."}}, "run_times": {"this_property": ["The learned potential PET-OMat, first guess at the structure, which DFT may not use (32 atoms): 12 s on 4 vCPUs (AMD EPYC).", "The learned potential PET-OMat, screening and relaxations of candidate slabs, 4 runs: from 2.2 min (at most 128 atoms, 1 face) to 13 min (at most 128 atoms, 14 faces) on 16 vCPUs, summing to 24 min.", "r²SCAN relaxation in a fixed cell, 7 runs (cell with vacuum): from 24 s (64 atoms, 5 k-points, 6 steps) to 5.2 min (192 atoms, 4 k-points, 6 steps) on 16 vCPUs, summing to 12 min.", "r²SCAN relaxation in a fixed cell (64 atoms, 5 k-points, cell with vacuum, 7 steps): 93 s on 4 vCPUs (Intel Xeon 6975P-C).", "r²SCAN single point, 2 runs (cell with vacuum): 3 s (64 atoms, 12 k-points) and 5 s (128 atoms, 4 k-points) on one H100 GPU.", "r²SCAN single point, 5 runs (32 atoms): from 25 s (32 k-points) to 91 s (12 k-points, cell with vacuum) on 4 vCPUs (Intel Xeon), summing to 4.7 min.", "r²SCAN single point, 7 runs (cell with vacuum): from 22 s (64 atoms, 4 k-points) to 3.4 min (192 atoms, 4 k-points) on 16 vCPUs (Intel Xeon), summing to 11 min.", "r²SCAN single point with band energies, 4 runs (cell with vacuum): from 39 s (64 atoms, 12 k-points, bands at 21 k-points) to 5.2 min (192 atoms, 4 k-points, bands at 12 k-points) on 16 vCPUs, summing to 11 min.", "r²SCAN single point with band energies (32 atoms, 12 k-points, bands at 1 k-point): 22 s on 4 vCPUs (Intel Xeon).", "HSE06 single point with band energies (32 atoms, 12 k-points, bands at 3 k-points): 46 s on 16 vCPUs (AMD EPYC).", "HSE06 single point, 3 runs (cell with vacuum): from 78 s (32 atoms, 8 k-points) to 7.4 min (128 atoms, 2 k-points) on 16 vCPUs (Intel Xeon), summing to 12 min.", "Together these used 19 vCPU-hours and 8 s of an H100.", "These runs were for 4 cuts of its faces together."]}}